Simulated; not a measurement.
{"fragment": "BHF", "formula": "BHF", "face": "W(110)", "about": "Part of a network of reactions for the thermal atomic layer deposition of W on itself. The slab was cut from the crystal at rev-vdW-DF2's lattice (a = 3.172 Å), and is 6.7 Å thick, with its lowest 50% of atoms held. In rev-vdW-DF2's tests of this slab with Cl, CO and an adatom, a finer k-mesh than the energies' moved an energy of adsorption by up to 0.04 eV (2.1%), a wider cell (where the site was the same) by 0.010 eV (0.5%), and more held layers by 0.02 eV (0.8%), where the percentages are of those energies' mean size.", "method": "Plane-wave PAW DFT. rev-vdW-DF2 made the structures and vibrations, from starts that learned potentials proposed, and r²SCAN+rVV10, optB88-vdW and RPBE are single points on those structures. optB88-vdW is close kin to rev-vdW-DF2, so their agreement shows little, and RPBE has no dispersion, so it binds large fragments too weakly. A star marks what is adsorbed. Each fragment is alone in its cell on a clean face, where a film that grows is crowded and rough. Energies are electronic, with no zero-point energy unless they say so. The slab is W64, with its lowest 32 atoms held, in a cell of 1.14 nm² by 22.5 Å, with a dipole correction. Its k-mesh is 3×3 for structures and 3×3 for energies, which are extrapolated from a Gaussian smearing of 0.2 eV. Each energy had a search for lower electronic states. rev-vdW-DF2's also tested for a magnet, and the other methods have spin only where it found one. Free molecules and solids were relaxed in rev-vdW-DF2 too, in cells and meshes of their own, and each method has one cutoff for them and the slab. Atoms count as bonded within 1.22 times the sum of their covalent radii plus 0.1 Å, and hollows of different stacking aren't told apart. Wavenumbers are with the slab held still, so by the reduced mass the stretch of a bond to one of its atoms is too low, by up to about half where that atom is much the lighter.", "search": "The learned potential PET-MAD relaxed 40 starts, which were made by docking it at random sites. It then tried 16 changes to the lowest. Another learned potential relaxed 96 more starts. DFT relaxed 2 of the proposed structures.", "known_errors": ["Against 9 binding energies of H, O and small molecules on Ru, Rh and Ir, derived from measurements, the mean absolute error was 0.33 eV (29% of the mean size) in rev-vdW-DF2, 0.49 (43%) in r²SCAN+rVV10, 0.33 (29%) in optB88-vdW and 0.29 (25%) in RPBE. In rev-vdW-DF2, all of them were too strong. RPBE's error is mostly that of NH₃ and two alkanes, which it binds too weakly or not at all. In rev-vdW-DF2, 7 differences between them of over 0.2 eV (0.61 on average) were 25% off, and 100% had the right sign. So rev-vdW-DF2 missed our pass mark (0.2 eV and 25%, with differences under 50% off and 85% right in sign). Trends between faces are barely tested. No measured case had a halogen, a precursor or a large ligand, or was on Mo or a compound.", "A random 75 early fragments were searched again, about three times as hard and from another seed. In rev-vdW-DF2 that found a state over 0.1 eV lower (3% of a mean formation energy) in 6 of them, by at most 0.8 eV. The larger ones among them had had about 50 to 65 starts on PET-MAD, where later ones have 112."], "formation_energy_eV": {"reaction": "BH3(g) + HF(g) → BHF* + 1.5 H2(g)", "rev-vdW-DF2": -3.27, "r²SCAN+rVV10": -3.55, "optB88-vdW": -3.16, "RPBE": -2.81, "range": "0.74 eV, 23% of their mean size (0.39 eV without RPBE)", "signs": "agree"}, "in_rev-vdW-DF2": {"bonded": "B to 4 W; H to 1 W", "bonds_to_the_slab_Å": {"B1–W(s)": [2.2, 2.36, 2.76, 2.77], "H2–W(s)": [1.82]}, "own_bonds_Å": {"B1–H2": 1.36, "B1–F3": 1.35}, "bader_charge_e": -0.64, "bader_charges_e": {"B1": 0.66, "H2": -0.46, "F3": -0.84}, "work_function_eV": {"clean": 5.02, "with_it": 5.18}, "d_band_centre_of_the_bonded_atoms_when_clean_eV": 0.0, "largest_move_of_a_slab_atom_Å": 0.05, "wavenumbers_cm-1": "41 139 278 290 377 401 1178 1461 1728", "poses_and_their_eV_above_it_on_the_structures_mesh": [["B to 4 W; H to 1 W", 0.0], ["B to 3 W; H to 1 W", 0.21]], "structure_Å": "B1 0.00 0.00 1.65; H2 0.78 1.10 1.86; F3 -0.30 -0.43 2.90; W(s) 0.87 1.23 0.05; W(s) 1.77 -1.38 0.03; W(s) -1.89 1.20 0.03; W(s) -0.98 -1.39 0.02"}, "run_times": ["a search for a fragment's poses with the learned potential PET-MAD (67 atoms): 82 s on 16 vCPUs (AMD EPYC).", "relaxations with a learned potential, and not DFT (67 atoms): 4 s on one shared H100.", "rev-vdW-DF2 relaxation of a slab, 3 runs (64 to 67 atoms): 78 to 194 s each on 16 vCPUs (AMD EPYC, Intel Xeon).", "rev-vdW-DF2 single point on a slab, with a search for lower electronic states, 3 runs (64 to 67 atoms): 35 to 337 s each on 16 vCPUs (AMD EPYC).", "r²SCAN+rVV10 single point on a slab, with a search for lower electronic states, 2 runs (64 to 67 atoms): 196 to 385 s each on 16 vCPUs (Intel Xeon).", "optB88-vdW single point on a slab, with a search for lower electronic states, 2 runs (64 to 67 atoms): 51 to 75 s each on 16 vCPUs (AMD EPYC).", "RPBE single point on a slab, with a search for lower electronic states, 2 runs (64 to 67 atoms): 36 to 94 s each on 16 vCPUs (AMD EPYC, Intel Xeon).", "rev-vdW-DF2 force constants of an adsorbate by finite differences in the DFT code (67 atoms): 1,102 s on 16 vCPUs (Intel Xeon)."]}